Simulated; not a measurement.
{"formula": "Sr2AcCoO5", "space_group": "I4/mcm", "property": "altermagnetism and spin splitting", "method": {"name": "r²SCAN+U (U = 2.3 eV on Co)", "program": "dft", "known_error": "Its classing of a given order agreed with a second analysis for all 137 antiferromagnets in our tests, so it is as sure as the calculated order and structure."}, "notes": ["In the calculated order, spins are opposed in half of the Co–Co pairs at 4.80 Å and in all at 5.73 Å. The real crystal's pattern can be another.", "The values leave out spin–orbit coupling.", "The remaining notes are on the crystal's structure and ground state.", "In our tests on oxides, the gap in r²SCAN with a U missed measured ones by 0.5 eV on average, and was about as often too wide as too narrow.", "r²SCAN+U can choose the wrong magnetic order, or give one to a crystal that really has none."], "structure": {"cell": {"a": 6.782, "c": 11.47}, "sites": [["Sr", "8h", 0.17, 0.67, 0], ["Co", "4b", 0, 0.5, 0.25], ["Ac", "4a", 0, 0, 0.25], ["O", "4c", 0, 0, 0], ["O", "16l", 0.1501, 0.6501, 0.3501]], "relaxed_in": "r²SCAN+U (U = 2.3 eV on Co)", "starting_structure": "a calculated one from the Alexandria database"}, "values": {"is_altermagnet": false, "largest_spin_moment_within_a_sphere_μB": 2.75}, "ground_state": {"method": "r²SCAN+U", "program": "dft", "energy_above_hull_meV_per_atom": 35, "magnetic_order": "antiferromagnetic"}, "notes_on_the_results": {"notes": ["It isn't an altermagnet, since a translation takes one spin's atoms to the other's, which makes the two spins' bands the same at every k-point. None of the orders that were searched is one."]}}